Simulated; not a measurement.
{"formula": "LaFeNiP2", "space_group": "I-4m2", "property": "electric field gradients and quadrupole couplings", "method": {"name": "r²SCAN", "program": "our DFT code", "known_error": "In our tests on 74 crystals, none a known magnet or with a U, 83 quadrupole couplings lay typically 10% from the measured ones, but small ones can be far off, and in four salts with nearly degenerate d orbitals Fe's Mössbauer splittings were mostly 1.6 to 3 times too large."}, "notes": ["The gradients are for atoms at rest. Vzz is the tensor's principal value of largest size. A coupling is the size of eQVzz/h, for the isotope's tabulated quadrupole moment Q (Stone, IAEA, INDC(NDS)-0833, 2021).", "The gradient at Ni is less sure than the known error says. In our repeats of gradients over 0.3 × 10²¹ V/m² that passed our other checks, our DFT code's and VASP's sizes differed by over a quarter at 17 of 48 sites of Ni and 12 of 44 of Ir, against 4% of all others.", "The gradients are those of the magnetic state, whose order, uneven filling of the orbitals or slight distortion can give a site a gradient or an asymmetry that the structure's symmetry forbids. Where it makes a site's atoms differ, the largest is given. An NQR line leaves out the hyperfine field of that order, which would split it.", "The remaining notes are on the crystal's structure and ground state.", "r²SCAN can give a metal moments that are too large, or that the real one lacks, and can choose the wrong order."], "caution": "Some of these results are doubtful; see the notes after them.", "values": {"sites": {"La": {"Vzz_1e21_V_per_m2": -1.47, "asymmetry": 0.12, "Vzz_axis": "along c", "isotope": "139La", "quadrupole_coupling_size_MHz": 7.3, "highest_NQR_line_MHz": 1.56}, "Fe": {"Vzz_1e21_V_per_m2": 2.88, "asymmetry": 0.01}, "Ni": {"Vzz_1e21_V_per_m2": 0.09, "asymmetry": 0.06, "isotope": "61Ni", "quadrupole_coupling_size_MHz": 0.352, "highest_NQR_line_MHz": 0.176}, "P": {"Vzz_1e21_V_per_m2": 1.73, "asymmetry": 0.52}}}, "structure": {"cell": {"a": 3.853, "c": 11.108}, "sites": [["La", "2a", 0, 0, 0], ["Fe", "2c", 0, 0.5, 0.25], ["Ni", "2d", 0, 0.5, 0.75], ["P", "4e", 0, 0, 0.3546]], "relaxed_in": "r²SCAN", "starting_structure": "a calculated one from the Alexandria database"}, "ground_state": {"method": "r²SCAN", "program": "our DFT code", "energy_above_hull_meV_per_atom": 0, "magnetic_order": "antiferromagnetic"}, "notes_on_the_results": {"notes": ["At Fe, Ni and P, a coarser mesh of k-points may change the gradient by up to a quarter, or by 0.04 × 10²¹ V/m² where it is small."]}, "run_times": {"this_property": ["Our DFT code, r²SCAN single point with electric field gradients, 2 runs (10 atoms, spin-polarised): 52 s (1,152 k-points) and 77 s (2,430 k-points) on 16 vCPUs (AMD EPYC)."]}}